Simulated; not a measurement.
{"formula": "BiSbS3", "space_group": "Pnma", "property": "Seebeck coefficient against doping and temperature", "of": {"carriers": "holes"}, "method": {"name": "Boltzmann equation at a constant relaxation time, on r²SCAN's bands with spin–orbit coupling and without rVV10", "program": "The DFT code and BoltzTraP2 26.3.1", "known_error": "In our only tests with gaps over 1 eV in r²SCAN, on three oxides and TiCoSb, whose gaps reach 2.2 eV, it fell short of all 14 measured coefficients, typically by a third. Our checks add no k-points between the lines that a note describes, so a value can occasionally be off by several times what they show, above all where many bands cross near an edge, as in a supercell."}, "notes": ["Each mass is that of one parabolic band with as many holes and the same conductivity or Seebeck coefficient. Those are of the holes alone, and count the undoped crystal's own among them.", "The values without an axis are for grains of all orientations side by side.", "While one sign of carrier conducts, the coefficient depends on how the relaxation time changes with energy, and not on its length. The second set of values has scattering in proportion to the density of states, which in doped crystals missed measurements by more, nearly always falling short, and sometimes had the wrong sign.", "Doping only moves the Fermi level in the static crystal's bands, which is crude at 10²¹ per cm³. Phonon drag and polarons are left out, and whether the crystal can be so doped or so heated isn't calculated.", "The remaining notes are on the crystal's structure and ground state.", "Without spin–orbit coupling, the gap in r²SCAN+rVV10 of a compound of Pb, Bi or Po can be far wider than the real one, as it is in PbTe and Bi₂Te₃.", "With spin–orbit coupling a gap in r²SCAN+rVV10 is usually too narrow, so it needn't be nearer the real one than the gap without."], "caution": "Some of these results are doubtful; see the notes after them.", "values": {"net_doping_per_cm3": [1e+18, 1e+19, 1e+20, 1e+21], "seebeck_coefficient_microvolt_per_K": {"300 K": [666, 468, 271, 89], "600 K": [736, 538, 340, 150], "900 K": [345, 574, 383, 190]}, "seebeck_coefficient_with_scattering_by_density_of_states_microvolt_per_K": {"300 K": [646, 447, 249, 52], "600 K": [696, 500, 301, 106], "900 K": [-335, 494, 343, 152]}, "seebeck_coefficient_by_axis_microvolt_per_K": {"a": {"300 K": [661, 462, 264, 77], "600 K": [729, 531, 333, 146], "900 K": [337, 572, 382, 191]}, "b": {"300 K": [674, 475, 277, 93], "600 K": [740, 542, 344, 153], "900 K": [224, 573, 386, 192]}, "c": {"300 K": [663, 465, 271, 97], "600 K": [738, 540, 342, 149], "900 K": [596, 576, 381, 185]}}, "conductivity_over_relaxation_time_1e18_per_ohm_m_s": {"300 K": [0.014, 0.14, 1.4, 14], "600 K": [0.013, 0.13, 1.3, 12], "900 K": [0.017, 0.11, 1.1, 9.9]}, "conductivity_over_relaxation_time_by_axis_1e18_per_ohm_m_s": {"a": {"300 K": [0.014, 0.14, 1.4, 13], "600 K": [0.012, 0.12, 1.2, 11], "900 K": [0.016, 0.1, 1.0, 9.4]}, "b": {"300 K": [0.016, 0.16, 1.6, 16], "600 K": [0.015, 0.15, 1.5, 14], "900 K": [0.023, 0.13, 1.3, 12]}, "c": {"300 K": [0.011, 0.11, 1.1, 12], "600 K": [0.01, 0.1, 1.0, 9.8], "900 K": [0.011, 0.09, 0.89, 8.2]}}, "undoped_seebeck_coefficient_microvolt_per_K": {"600 K": -506, "900 K": -331}, "undoped_seebeck_coefficient_with_scattering_by_density_of_states_microvolt_per_K": {"600 K": -870, "900 K": -584}, "undoped_seebeck_coefficient_by_axis_microvolt_per_K": {"a": {"600 K": -513, "900 K": -335}, "b": {"600 K": -632, "900 K": -427}, "c": {"600 K": null, "900 K": 59}}, "undoped_conductivity_over_relaxation_time_1e18_per_ohm_m_s": {"600 K": 0.00034, "900 K": 0.018}, "undoped_conductivity_over_relaxation_time_by_axis_1e18_per_ohm_m_s": {"a": {"600 K": 0.00034, "900 K": 0.017}, "b": {"600 K": 0.00055, "900 K": 0.029}, "c": {"600 K": 0.00015, "900 K": 0.0072}}, "undoped_carriers_of_each_sign_per_cm3": {"600 K": 6300000000000000.0, "900 K": 3.8e+17}, "fermi_level_below_the_valence_band_top_eV": {"300 K": [-0.14, -0.08, -0.02, 0.08], "600 K": [-0.33, -0.21, -0.09, 0.06], "900 K": [-0.53, -0.37, -0.18, 0.02]}, "conductivity_mass_in_electron_masses": {"300 K": [2.0, 2.0, 2.0, 2.1], "600 K": [2.2, 2.2, 2.2, 2.4], "900 K": [2.6, 2.6, 2.6, 2.8]}, "seebeck_mass_in_electron_masses": {"300 K": [3.8, 3.8, 3.7, 3.1], "600 K": [3.3, 3.3, 3.3, 3.0], "900 K": [3.1, 3.0, 3.0, 2.9]}, "highest_power_factor_over_relaxation_time_1e10_W_per_m_K2_s": {"300 K": 14, "600 K": 26, "900 K": 36}, "doping_at_that_power_factor_per_cm3": {"300 K": 4e+20, "600 K": 8e+20, "900 K": 1e+21}, "seebeck_coefficient_at_that_power_factor_microvolt_per_K": {"300 K": 157, "600 K": 170, "900 K": 190}, "gap_of_these_bands_eV": 1.08}, "structure": {"cell": {"a": 10.571, "b": 3.935, "c": 12.783}, "sites": [["Bi", "4c", 0.1668, 0.25, 0.0334], ["Sb", "4c", 0.0325, 0.25, 0.6404], ["S", "4c", 0.1383, 0.25, 0.4653], ["S", "4c", 0.3216, 0.25, 0.2059], ["S", "4c", 0.4641, 0.25, 0.6245]], "relaxed_in": "r²SCAN+rVV10", "starting_structure": "a calculated one from the Alexandria database"}, "ground_state": {"method": "r²SCAN+rVV10", "program": "dft", "energy_above_hull_meV_per_atom": 25, "magnetic_order": "none"}, "notes_on_the_results": {"notes": ["The undoped crystal's own electrons and holes change the coefficient by 10 μV/K or more up to 10¹⁸ per cm³ at 900 K, and the second set's often at heavier doping and lower temperature too. Those values hang on the gap, and on giving electrons and holes the same relaxation time. r²SCAN usually makes a gap too narrow. HSE06 gives these bands a gap of 1.39 eV.", "The bands have a gap of 1.08 eV, against a gap of 1.52 eV without spin–orbit coupling.", "The sums count the calculated bands' states within 1.2 eV of the band edges, with BoltzTraP2's limit on the Fermi function's argument (fd._FD_XMAX) set to 60. For the second set, our script finds the mean squared velocity at each energy in bins of 0.005 meV, on up to eight randomly shifted k-meshes.", "BoltzTraP2 interpolated the bands from 737 k-points that symmetry leaves distinct, and misses further points near the edges by about 1 meV. The crystal's lattice planes lie up to 12.8 Å apart, so each k-point near a band edge was put on a line of 16 across the zone, at right angles to those planes. As a check, the sums were repeated with lines of half as many, and with a Fourier series that is smoother from one line to the next, each time with other random shifts. That changes the given tables of Seebeck coefficients and conductivities by 5% or less, with a coefficient's size taken as at least 86 μV/K and at most 500. Any that it changes by over 5%, or doesn't give, is null, as is an axis's coefficient wherever its conductivity is. So is any mass or power factor that rests on one, or itself changes by over 10%, or whose best doping isn't settled.", "The undoped values hang on the gap, and the coefficient above all on the assumption that electrons and holes have the same relaxation time. At 600 K they hold only for a perfect crystal, since a real one's defects can outnumber so few carriers. At 300 K so few carriers cross the gap that they aren't given.", "The highest power factor is sought among the dopings of 10¹⁷ to 10²¹ per cm³ that give the coefficient the carriers' own sign, and leave the Fermi level within 0.5 eV of the gap. At 900 K it is still rising at one of those limits.", "The remaining notes are on the crystal's structure and ground state.", "Another structure of this formula, one from the Materials Project in space group Pnma too but with its atoms arranged differently, lies 23 meV per atom below the crystal."]}, "run_times": {"this_property": ["r²SCAN single point, 2 runs (20 atoms): 12 s (20 k-points) and 29 s (84 k-points) on 4 vCPUs (AMD EPYC).", "r²SCAN single point with band energies, 3 runs (20 atoms, 20 k-points): from 6 s (bands at 22 k-points) to 11 s (bands at 43 k-points) on 16 vCPUs (AMD EPYC), summing to 25 s.", "r²SCAN+SOC single point with band energies, 4 runs (20 atoms, 20 k-points): from 21 s (bands at 14 k-points) to 1.7 min (bands at 102 k-points) on 16 vCPUs (AMD EPYC), summing to 4.0 min.", "r²SCAN+SOC single point with band energies, 3 runs (20 atoms, 20 k-points): from 5.7 min (bands at 184 k-points) to 11 min (bands at 183 k-points) on 16 vCPUs (Intel Xeon), summing to 24 min.", "BoltzTraP2, band interpolation and Boltzmann transport, 3 runs (20 atoms, 16 bands): from 16 s to 23 s (both of those: 737 irreducible k-points) on 4 vCPUs (AMD EPYC), summing to 58 s.", "Together these used 7.6 vCPU-hours."]}}